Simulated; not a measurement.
{"title": "A matched pair for the selective deposition of Mo: MoO₂Cl₂, with butanal as the inhibitor, on Pt(111) and on HfO₂", "precursor": "MoO₂Cl₂ [dichlorodioxomolybdenum]", "inhibitor": "butanal", "co-reactant": "H₂ [hydrogen]", "series": ["Selective deposition: MoO₂Cl₂ [dichlorodioxomolybdenum], after butanal, on two surfaces. The first is each member in turn, and the second is amorphous HfO₂ with 6.7 OH per nm²", "Selective deposition: MoO₂Cl₂ [dichlorodioxomolybdenum], after each inhibitor, on two surfaces. The first is bare Pt(111), and the second is amorphous HfO₂ with 6.7 OH per nm²"], "method": "Plane-wave PAW DFT, on periodic slabs. Learned potentials quenched any glass and proposed the poses and paths, and r²SCAN+rVV10 refined the lowest, so it gives the structures, bond lengths and charges. The other functionals' energies are single points on those structures, with hybrids only where the slab has a gap. A lower pose or path may exist, and only a few sorts of first reaction were searched. On a layer those were up to three sorts at what is left of the surface, and one attack on the inhibitor.", "known_errors": "Such calculations failed our test of whether they predict a measured selectivity. A kinetic rule, which we fixed beforehand, turned their energies into a call of growth on one surface, on the other, or with no selectivity. It was right for 22 of 50 published cases (44%), where always saying “no selectivity” is right for 25. Of the 25 selective cases it got 6 and had 3 backwards, and it called 9 of the other 25 selective. Where all the functionals agreed it was right for 19 of 38. On 24 further cases it got 11, as does that same guess. This tests the slabs, the energies and that rule together, and says nothing of any one energy's accuracy. The simpler comparisons of rates that are given here weren't tested themselves, and neither they nor the methods' agreement should be read as a forecast of whether or where a film grows. Each surface is one small, ideal patch, which is taken to stay as it is. A rate is that of the most reactive site that was found, however scarce, so a face with few such sites can seem as reactive as one with many. Steps, grain boundaries, dirt, later reactions, the precursor's decomposition in the gas and the growth of nuclei are left out, so a ratio of first steps' rates isn't a film's selectivity. This method's transition states missed our check against measurements: r²SCAN+rVV10 put 18 of 19, mostly of small molecules on silicon and metals, lower against the gas than experiments do, and was off by 0.38 eV on average (76% of their mean size, or 3.7 decades in a rate at 250 °C), and rev-vdW-DF2 by 0.30 eV (59%). A second check judged r²SCAN+rVV10's mean errors by pass marks that we fixed beforehand. Its measurements are mostly of small molecules, and its desorptions mostly of weakly bound ones, near 200 K. The 55 free-energy barriers to desorption from metals were 22% off, mostly too high, which passes, but is no better than guessing one value for all (rev-vdW-DF2 was 30% off, mostly too low, and misses). Without Au and Ag r²SCAN+rVV10's error is 32%, which would miss. The 31 on bare oxides and graphite were 18% off, which passes (rev-vdW-DF2 was 29% off, and misses). The 20 prefactors of desorption were 1.5 decades off, mostly too high, which only just passes, but is no better than guessing one value for all. The 16 free-energy barriers to a first reaction on metals were 26% off, mostly too low, which misses (rev-vdW-DF2 was 26% off, mostly too low, and misses). The 14 free-energy barriers to a layer's decomposition on metals were 51% off, mostly too high, which misses, and is no better than guessing one value for all (rev-vdW-DF2 was 50% off, and misses). The worst was four times too high, in a perfect layer that left its fragments no free site, and 3 more layers gave no value. The 10 chances that a precursor reacts at a collision were 4.2 decades off, too high in 8, which misses, and is no better than guessing one value for all (rev-vdW-DF2 was 4.0 decades off, too high in 8, and misses). About half of those references are our estimates from the dose that saturates a face, whereas the calculation is for its best site. The 12 chances that H₂ or CH₄ reacts at a collision with a metal were 1.6 decades off, too high in 12, which passes (rev-vdW-DF2 was 1.0 decades off, too high in 10, and passes). The 43 full layers' densities were 27% off, which misses. On metals the outcome was right for 42 of 43 molecules that react on heating, and 18 of 27 that leave whole, which misses. Another 5 of its slowest cases hadn't ended. No rate was checked for a precursor of Mo, Ru or Hf, on a native oxide, or for any precursor on a layer.", "definitions": "Energies are electronic ones, in eV, with no zero-point term. A binding energy, a top and a reaction energy count from the surface and the molecule apart, and are negative where they lie lower. A reaction's top is its highest saddle, or what stands in for one, and its products may lie higher still. Its barrier is that top above the whole molecule's bound state, as it's given. No barrier was searched between that state and the gas or a path's start, so the desorption barrier is taken as the binding's size. A reaction's values are those of the site where its path was followed, and its product may lie lower at another. A table of the fastest reaction's rates takes each method's own fastest at each temperature. But on a layer each reaction's way in from the gas was followed too, and gives the top where it's the harder step. A layer's loss counts from the intact layer, with any co-reactant apart. It's that of one of the better-held molecules, so a weaker one may go sooner, and the last ones later. A method that has no value for it is given r²SCAN+rVV10's in the fates. Those and the uptakes are a freshly dosed layer's, before any co-reactant. A star marks what is bound to the surface, and ·H a molecule or ligand that has taken up a hydrogen.", "rates": {"about": "Rates are by transition-state theory, from each named method's energies on r²SCAN+rVV10's structures, with a value for each temperature. The spread is the range of the methods' logarithms. rev-vdW-DF2 and optB88-vdW are close kin, so their agreement shows little. Gases are ideal, with their translation, rigid rotation, symmetry number and spin. Calculated vibrations are r²SCAN+rVV10's harmonic ones, of the whole molecule and of the surface's light atoms that it engages. A small imaginary one counts as real, and any under 50 cm⁻¹ is raised to that. Estimated vibrations come from a rule of ours, which turns a gas's rigid motions into soft vibrations and is fitted to calculated ones, so their prefactors are only typical ones. On 919 calculated states, most of them outside that fit, it misses the free energy's thermal part by 12% on average (about 13-fold in a rate at 280 °C), and by far more with bulky ligands, so it's shifted to match a like calculated state where there is one. Every site is taken to cover 0.2 nm², to match the calculated one, to ignore its neighbours and to trap each molecule that strikes it while it's empty. Desorption follows from that by detailed balance. “At once” marks a constant over kT/h, about 10¹³ s⁻¹, where this theory fails and no spread is given. A reaction's rate is how fast an unreacted site is converted for good, if that were its only reaction. A product can fall back until its by-product leaves, or until a further step uses it up, which is assumed to take a second. Only the time that a site spends unreacted is counted, so a rate can exceed that step's. A layer's group that leaves as a molecule counts as lost only once it's in the gas. An H atom that splits off an arriving molecule on a metal is assumed not to return. The rate includes the wait for a molecule, so it can't exceed the collisions, and methods that all reach that limit may still differ on the barrier. Tunnelling, other conformers and a weakly bound molecule's free gliding are left out, so the spread isn't the whole error. These are single steps on an ideal face, and not rates of growth.", "celsius": [250, 400, 550], "pressures_Pa": {"precursor": 10, "inhibitor": 100, "co-reactant": 100}}, "surfaces": {"Pt(111)": {"is": "bare Pt(111)", "work_function_eV": {"r²SCAN+rVV10": 5.82}}, "HfO₂": {"is": "amorphous HfO₂ with 6.7 OH per nm²", "note": "This is one patch of 1.2 nm² of one glass, whose sites differ from each other and from other patches'.", "slab's_band_edges_from_the_vacuum_eV": {"r²SCAN+rVV10": {"highest_filled": -5.69, "lowest_empty": -1.4}, "HSE06-D3(BJ)": {"highest_filled": -6.39, "lowest_empty": -1.07}}}}, "precursor_on_the_clean_surfaces": {"Pt(111)": {"cell": "1.07 nm², 64 atoms before the gas, 3×3 k-points and 570 eV", "doubts": ["Some of these results are doubtful; see the notes after them."], "whole_molecule": {"held_by": "3 bonds between its Mo and the face's Pt, 2 bonds between its Cl and the face's Pt and 1 bond between its O and the face's Pt", "shortest_distances_Å": {"its Mo to the face's Pt": 2.48, "its Cl to the face's Pt": 2.33, "its O to the face's Pt": 2.1}, "its_most_stretched_bond": "Mo–Cl, by 22%", "bader_charge_of_the_bound_molecule_e": -0.21, "binding_energy_eV": {"r²SCAN+rVV10": -1.71, "rev-vdW-DF2": -1.19, "optB88-vdW": -1.2, "spread": "0.52 eV (30%)"}, "vibrations": "calculated", "desorption": {"log10_prefactor_per_second_at_400_C": 17.3, "log10_rate_constant_per_second": {"r²SCAN+rVV10": [2.1, 7.7], "rev-vdW-DF2": [7.1, 9.4, 10.8], "optB88-vdW": [7.0, 9.3, 10.8]}}}, "fastest_reaction_by_r²SCAN+rVV10_at_400_C": {"equation": "MoO₂Cl₂ → MoO₂Cl* + Cl*", "doubts": ["Some of these results are doubtful; see the notes after them."], "sort": "scission of its Mo–Cl bond", "lengths_at_its_top_Å": {"Mo–Cl, parting": 3.73}, "bader_charge_of_the_gas's_atoms_at_its_end_e": -0.18, "reaction_energy_eV": {"r²SCAN+rVV10": -1.91, "rev-vdW-DF2": -1.33, "optB88-vdW": -1.3, "spread": "0.61 eV (32%)"}, "vibrations": "calculated", "log10_prefactor_per_second_at_400_C": 13.2, "notes_on_the_results": {"doubts": ["By r²SCAN+rVV10 at 400 °C its product mostly falls back, so its rate rests on the assumed further step, and would be higher if that is quicker, as when its parts move apart on the metal or one of them desorbs.", "Another proposed path, which might be lower, came to nothing in DFT.", "One of its bonds parts where no saddle was located, so its saddle is that of another stage."]}}, "notes_on_the_results": {"doubts": ["The bound molecule has a bond far longer than in the gas (Mo–Cl, by 22%), so it's only loosely called whole.", "The program warned of the electronic state or energy of the bound molecule (unconfirmed nonmagnetic state)."]}}, "HfO₂": {"cell": "1.19 nm², 105 atoms before the gas, 1×1 k-points and 540 eV", "doubts": ["Some of these results are doubtful; see the notes after them."], "whole_molecule": {"held_by": "2 bonds between its Mo and the face's O, 1 bond between its O and the face's Hf, 1 hydrogen bond between its Cl and the face's H and 1 hydrogen bond between its O and the face's H", "shortest_distances_Å": {"its Mo to the face's O": 2.07, "its O to the face's Hf": 2.21, "its Cl to the face's H": 2.14}, "its_most_stretched_bond": "Mo–Cl, by 9%", "bader_charge_of_the_bound_molecule_e": -0.22, "binding_energy_eV": {"r²SCAN+rVV10": -1.92, "rev-vdW-DF2": -1.5, "optB88-vdW": -1.7, "HSE06-D3(BJ)": -1.88, "ωB97M-V": -1.86, "spread": "0.42 eV (22%)"}, "vibrations": "calculated", "desorption": {"log10_prefactor_per_second_at_400_C": 18.1, "log10_rate_constant_per_second": {"r²SCAN+rVV10": [0.8, 4.7, 7.1], "rev-vdW-DF2": [4.8, 7.8, 9.7], "optB88-vdW": [3.0, 6.4, 8.5], "HSE06-D3(BJ)": [1.3, 5.0, 7.4], "ωB97M-V": [1.4, 5.1, 7.5], "spread": [4.0, 3.1, 2.6]}}}, "fastest_reaction_by_r²SCAN+rVV10_at_400_C": {"equation": "O–H* + MoO₂Cl₂ → O–MoO₂Cl* + HCl", "doubts": ["Some of these results are doubtful; see the notes after them."], "sort": "exchange of its Cl with the face's O–H", "lengths_at_its_top_Å": {"O–H, parting": 1.37, "H–Cl, forming": 1.44, "Mo–O, forming": 1.89}, "reaction_energy_with_the_by_product_in_the_gas_eV": {"r²SCAN+rVV10": -1.02, "rev-vdW-DF2": -0.77, "optB88-vdW": -0.89, "HSE06-D3(BJ)": -1.1, "ωB97M-V": -1.01, "spread": "0.33 eV (32%)"}, "the_same_with_the_product_settled_to_a_lower_form_which_the_rates_do_not_use_eV": {"r²SCAN+rVV10": -1.22, "rev-vdW-DF2": -0.93, "optB88-vdW": -1.05, "HSE06-D3(BJ)": -1.31, "ωB97M-V": -1.21, "spread": "0.38 eV (31%)"}, "desorption_barrier_of_the_by_product_eV": {"r²SCAN+rVV10": 0.36, "rev-vdW-DF2": 0.33, "optB88-vdW": 0.36, "HSE06-D3(BJ)": 0.38, "ωB97M-V": 0.28, "spread": "0.10 eV (28%)"}, "vibrations": "calculated", "log10_prefactor_per_second_at_400_C": 12.4, "notes_on_the_results": {"doubts": ["An approximate top stands in for its transition state, so its rate is rough.", "Its top is a saddle that a separate search of ours found, and wasn't converged again here."]}}, "other_reactions": [{"equation": "MoO₂Cl₂ → MoO₂Cl* + Cl*", "doubts": ["Some of these results are doubtful; see the notes after them."], "r²SCAN+rVV10": {"reaction_energy_eV": -1.87}, "notes_on_the_results": {"doubts": ["At 400 °C its product mostly falls back.", "One of its bonds parts where no saddle was located, so its saddle is that of another stage.", "Its saddle is very loose, or another motion's."]}}, {"equation": "O–H* + MoO₂Cl₂ → O–MoOCl₂(OH)*", "doubts": ["Some of these results are doubtful; see the notes after them."], "r²SCAN+rVV10": {"reaction_energy_eV": -1.96}, "notes_on_the_results": {"doubts": ["At 400 °C its product mostly falls back.", "Its reaction energy is that of a lower form of the product, to which no way was calculated."]}}], "notes_on_the_results": {"doubts": ["D3's coefficients for Mo switch near these structures, by a step of about 0.09 eV for each such atom, so HSE06-D3(BJ)'s values are less sure."]}}}, "inhibitor_on_the_clean_surfaces": {"Pt(111)": {"cell": "1.07 nm², 64 atoms before the gas, 3×3 k-points and 570 eV", "doubts": ["Some of these results are doubtful; see the notes after them."], "whole_molecule": {"held_by": "1 bond between its O and the face's Pt and 1 bond between its C and the face's Pt", "shortest_distances_Å": {"its O to the face's Pt": 2.03, "its C to the face's Pt": 2.16}, "its_most_stretched_bond": "C–O, by 11%", "bader_charge_of_the_bound_molecule_e": -0.2, "binding_energy_eV": {"r²SCAN+rVV10": -0.95, "rev-vdW-DF2": -0.64, "optB88-vdW": -0.68, "spread": "0.31 eV (33%)"}, "vibrations": "calculated", "desorption": {"log10_prefactor_per_second_at_400_C": 18.0, "log10_rate_constant_per_second": {"r²SCAN+rVV10": [9.6, 11.5, 12.7], "rev-vdW-DF2": [12.6, "at once", "at once"], "optB88-vdW": [12.2, "at once", "at once"], "spread": [3.0, null, null]}}}, "fastest_reaction_by_r²SCAN+rVV10_at_400_C": {"equation": "butanal → C₄H₇O* + H*, by C–H scission", "doubts": ["Some of these results are doubtful; see the notes after them."], "sort": "scission of one of its C–H bonds", "lengths_at_its_top_Å": {"C–H, parting": 1.19}, "bader_charge_of_the_gas's_atoms_at_its_end_e": 0.0, "reaction_energy_eV": {"r²SCAN+rVV10": -1.82, "rev-vdW-DF2": -1.45, "optB88-vdW": -1.47, "spread": "0.37 eV (20%)"}, "vibrations": "calculated", "log10_prefactor_per_second_at_400_C": 12.5, "notes_on_the_results": {"doubts": ["By r²SCAN+rVV10 at 400 °C its H could return within a second, so its rate holds only if that H is carried off."]}}, "notes_on_the_results": {"doubts": ["The program warned of the electronic state or energy of the bound molecule (unconfirmed nonmagnetic state)."]}}, "HfO₂": {"cell": "1.19 nm², 105 atoms before the gas, 1×1 k-points and 540 eV", "whole_molecule": {"held_by": "1 bond between its O and the face's Hf", "shortest_distances_Å": {"its O to the face's Hf": 2.38}, "bader_charge_of_the_bound_molecule_e": 0.0, "binding_energy_eV": {"r²SCAN+rVV10": -1.22, "rev-vdW-DF2": -1.01, "optB88-vdW": -1.24, "HSE06-D3(BJ)": -1.23, "ωB97M-V": -1.28, "spread": "0.27 eV (22%)"}, "vibrations": "calculated", "desorption": {"log10_prefactor_per_second_at_400_C": 17.5, "log10_rate_constant_per_second": {"r²SCAN+rVV10": [7.1, 9.4, 10.9], "rev-vdW-DF2": [9.1, 11.0, 12.2], "optB88-vdW": [7.0, 9.3, 10.8], "HSE06-D3(BJ)": [7.0, 9.4, 10.9], "ωB97M-V": [6.5, 9.0, 10.5], "spread": [2.6, 2.0, 1.7]}}}, "fastest_reaction_by_r²SCAN+rVV10_at_400_C": {"equation": "butanal → C₄H₇O* + H*, as an enolate", "doubts": ["Some of these results are doubtful; see the notes after them."], "sort": "loss of a proton from the carbon next to its C=O", "lengths_at_its_top_Å": {"C–H, parting": 1.37, "H–O, forming": 1.28, "O–Hf, forming": 2.19}, "bader_charge_of_the_gas's_atoms_at_its_end_e": -0.1, "reaction_energy_eV": {"r²SCAN+rVV10": -0.99, "rev-vdW-DF2": -0.76, "optB88-vdW": -0.91, "HSE06-D3(BJ)": -1.02, "ωB97M-V": -0.86, "spread": "0.26 eV (26%)"}, "vibrations": "calculated", "log10_prefactor_per_second_at_400_C": 12.6, "notes_on_the_results": {"doubts": ["By r²SCAN+rVV10 at 400 °C its product mostly falls back, so its rate rests on the assumed further step, and would be higher if that is quicker.", "Its reaction energy is that of a lower form of the product, to which no way was calculated."]}}, "other_reactions": [{"equation": "butanal → butanal*, bound by its C and its O", "r²SCAN+rVV10": {"reaction_energy_eV": -0.92}, "notes_on_the_results": {"doubts": ["At 400 °C its product mostly falls back."]}}, {"equation": "O–H* + butanal → O–(butanal·H)*", "r²SCAN+rVV10": {"reaction_energy_eV": -0.75}, "notes_on_the_results": {"doubts": ["At 400 °C its product mostly falls back.", "A neighbouring proton served, and at the path's end its group hasn't got the reacting group's own in return."]}}]}}, "inhibitor_layers": {"Pt(111)": {"form": "a layer of C₄H₇O from butanal, held by C–Pt and O–Pt bonds (butanal → C₄H₇O* + ½ H₂)", "molecules_in_the_cell": 9, "molecules_per_nm2": 5.4, "height_Å": 6.3, "bonds_to_the_face": {"C–Pt": {"for_each_molecule": 1.0, "mean_Å": 1.96}, "O–Pt": {"for_each_molecule": 0.4, "mean_Å": 2.26}}, "share_of_the_face_hidden_from_above": 0.99, "widest_opening_from_above_Å": 0.4, "widest_opening_with_one_missing_Å": 3.1, "energy_of_adding_the_first_eV": {"r²SCAN+rVV10": -1.48, "rev-vdW-DF2": -1.18, "optB88-vdW": -1.22, "spread": "0.30 eV (20%)"}, "loss_by_heat": {"equation": "C₄H₇O* → C₄H₆O + H*", "doubts": ["Some of these results are doubtful; see the notes after them."], "note": "In r²SCAN+rVV10 its top is crossed far faster than this, and the rate is set by the escape of what leaves.", "reaction_energy_with_the_by_product_adsorbed_eV": {"r²SCAN+rVV10": 0.29, "rev-vdW-DF2": 0.38, "optB88-vdW": 0.47, "spread": "0.18 eV (62%)"}, "reaction_energy_with_the_by_product_in_the_gas_eV": {"r²SCAN+rVV10": 2.21, "rev-vdW-DF2": 1.92, "optB88-vdW": 2.08, "spread": "0.29 eV (13%)"}, "vibrations": "calculated", "log10_rate_per_molecule_per_second": {"r²SCAN+rVV10": [-0.2, 4.0, 6.6], "rev-vdW-DF2": [2.6, 5.8, 7.3], "optB88-vdW": [1.1, 4.8, 6.6], "spread": [2.8, 1.8, 0.7]}, "notes_on_the_results": {"doubts": ["The layer is crowded, in that its weakest molecule gains 0.7 eV less than a lone one in r²SCAN+rVV10. Any one molecule's loss can relieve that, so a fast loss may only thin the layer."]}}, "loss_by_H₂": {"equation": "C₄H₇O* + H₂ → butanal + H*", "doubts": ["Some of these results are doubtful; see the notes after them."], "reaction_energy_with_the_by_product_in_the_gas_eV": {"r²SCAN+rVV10": 0.74, "rev-vdW-DF2": 0.6, "optB88-vdW": 0.81, "spread": "0.21 eV (28%)"}, "vibrations": "calculated", "log10_rate_per_molecule_per_second": {"r²SCAN+rVV10": [-2.1, -0.9, -0.1], "rev-vdW-DF2": [-3.0, -1.5, -0.6], "optB88-vdW": [-1.9, -0.9]}, "notes_on_the_results": {"doubts": ["Its saddle is DFT's version of a proposed path's top, and wasn't joined to the reactants and the product, so a higher one may lie on the way.", "This is of H₂'s binding. No bound state of the whole molecule was found.", "The layer is crowded, in that its weakest molecule gains 0.7 eV less than a lone one in r²SCAN+rVV10. Any one molecule's loss can relieve that, so a fast loss may only thin the layer."]}}}, "HfO₂": {"no_layer": "No layer was built, since by r²SCAN+rVV10 the whole molecule leaves within a second even at 100 °C, and no reaction that was found would leave a lasting product within an hour at 1 kPa and up to 400 °C."}}, "precursor_on_a_full_layer": {"Pt(111)": {"note": "These take the layer as given, though r²SCAN+rVV10 doesn't show it to stay at 400 or 550 °C.", "cell": "1.67 nm², with 208 atoms in the slab and its layer, 2×2 k-points and a cutoff of 570 eV", "whole_molecule": {"held_by": "no bond or hydrogen bond, going by distances", "shortest_distances_Å": {"its O to an inhibitor's H": 2.49}, "height_of_its_Mo_above_the_undisturbed_layer's_highest_heavy_atom_Å": 2.4, "bader_charge_of_the_bound_molecule_e": -0.18, "binding_energy_eV": {"r²SCAN+rVV10": -0.41, "rev-vdW-DF2": -0.34, "optB88-vdW": -0.49, "spread": "0.15 eV (37%)"}, "vibrations": "estimated", "desorption": {"log10_rate_constant_per_second": {"r²SCAN+rVV10": ["at once", "at once", "at once"], "rev-vdW-DF2": ["at once", "at once", "at once"], "optB88-vdW": ["at once", "at once", "at once"]}}}, "reactions": "The products of scission of its Mo–Cl bond didn't keep their bonds as DFT relaxed them. The products of an attack at the O that anchors the inhibitor, with a ligand going to the face's Pt didn't keep their bonds as DFT relaxed them.", "notes_on_the_results": {"doubts": ["The search met a form of the layer that lies 0.19 eV below the one that it was given, and its energies count from that."]}}}, "precursor_on_a_layer_with_one_molecule_missing": {"Pt(111)": {"note": "These take the layer as given, though r²SCAN+rVV10 doesn't show it to stay at 400 or 550 °C.", "cell": "1.67 nm², with 196 atoms in the slab and its layer, 2×2 k-points and a cutoff of 570 eV", "doubts": ["Some of these results are doubtful; see the notes after them."], "not_searched": ["The products of scission of its Mo–Cl bond didn't keep their bonds as DFT relaxed them."], "whole_molecule": {"held_by": "bonding of its Mo to an inhibitor's O", "shortest_distances_Å": {"its Mo to an inhibitor's O": 2.16}, "height_of_its_Mo_above_the_undisturbed_layer's_highest_heavy_atom_Å": -1.0, "bader_charge_of_the_bound_molecule_e": -0.15, "binding_energy_eV": {"r²SCAN+rVV10": -0.7, "rev-vdW-DF2": -0.31, "optB88-vdW": -0.54, "spread": "0.39 eV (56%)"}, "vibrations": "estimated", "desorption": {"log10_prefactor_per_second_at_400_C": 17.4, "log10_rate_constant_per_second": {"r²SCAN+rVV10": [11.3, 12.7, "at once"], "rev-vdW-DF2": ["at once", "at once", "at once"], "optB88-vdW": [12.9, "at once", "at once"]}}}, "notes_on_the_results": {"doubts": ["The whole precursor also has a lower state between the inhibitors. In r²SCAN+rVV10 it lies at -1.35 eV from the gas, and a held structure on that way in at -0.19. The rates don't wait in it, and so may be too high where it's cool.", "The search met a form of the layer that lies 0.26 eV below the one that it was given, and its energies count from that."]}}}, "comparison": {"about": "These are calculated steps on ideal slabs, and no forecast of whether or where a film grows, even where the methods agree. A rule that we built on such steps called 22 of 50 published cases of selective deposition rightly (44%), where always saying “no selectivity” gets 25. What follows comes from the same states as the rates above. The precursor's uptake is how often an empty site gains it for at least a second. Where the bound molecule stays that long, every collision is assumed to count, less any that a calculated saddle before that state turns back. Otherwise it's the collisions times the chance of its likeliest reaction that leaves its central atom there. It has a range where a product can fall back or carry that atom off, or where the whole molecule, if it ignored its neighbours, would fill most sites but leaves within a second, as the further step that uses that state up takes a second or no time. Where r²SCAN+rVV10 has a by-product leave within that second, its calculated exit is the further step, and gives no range. By our own criterion the inhibitor stays where a lone molecule takes the layer's form within 100 s at 100 Pa, and then can't return to the gas within a second. A form that loses an H to a metal, or an acidic one to a bare metallic nitride's N or a metal's adsorbed O (whose hop to the metal is assumed), stays instead unless it's over 0.2 eV uphill in free energy, with that H adsorbed or gone as H₂ at 0.1 Pa, and always where we lack the H's energy. The layer is then taken to be complete, unless heat removes one of its molecules, or takes one over the top of a scission on a metal (other than a β hydrogen's), within a second, which may only thin it, and the precursor then has no rate. Nor has it where a form that wouldn't last crosses such a top, or loses one of two fragments other than H, sooner than it returns to the gas. Otherwise, where no form stays the surface is taken to be clean, though a few molecules may still break there, and where only another form does, whose layer wasn't calculated, the precursor has no rate. A layer is full by our own cut-off on what a further molecule gains, and a missing molecule's site is as it was before the inhibitor came. Further bonds, cross-links and reactions of a molecule's leftover ligands are left out, and only a few sorts of loss were searched. A form that has given off a by-product is assumed not to return, though on a hydroxylated oxide it might, by taking a neighbouring OH's proton.", "the_inhibitor's_fate": {"Pt(111)": {"r²SCAN+rVV10": ["stays", "thins or decomposes", "thins or decomposes"], "rev-vdW-DF2": ["thins or decomposes", "thins or decomposes", "thins or decomposes"], "optB88-vdW": ["thins or decomposes", "thins or decomposes", "thins or decomposes"]}, "HfO₂": {"r²SCAN+rVV10": ["doesn't stay", "doesn't stay", "doesn't stay"], "rev-vdW-DF2": ["doesn't stay", "doesn't stay", "doesn't stay"], "optB88-vdW": ["doesn't stay", "doesn't stay", "doesn't stay"], "HSE06-D3(BJ)": ["doesn't stay", "doesn't stay", "doesn't stay"], "ωB97M-V": ["doesn't stay", "doesn't stay", "doesn't stay"]}}, "log10_of_the_precursor's_uptake_on_Pt(111)_over_that_on_HfO₂": {"without the inhibitor": {"r²SCAN+rVV10": [-0.2, "-3.6 to 0.0", "-6.0 to 0.0"], "rev-vdW-DF2": ["-5.3 to 0.0", "-7.9 to 0.0", "-9.4 to 0.1"], "optB88-vdW": ["-5.6 to 0.0", "-8.1 to 0.0", "-9.7 to 0.0"], "spread": [5.4, 4.5, 3.7]}}, "at_400_C": {"the inhibitor": "By r²SCAN+rVV10, on Pt(111) the inhibitor thins or decomposes, and on HfO₂ it doesn't stay. On Pt(111) the layer's form lasts only if the H that it loses is carried off. On Pt(111) heat removes a better-held molecule of the layer in about 10^-4 s (C₄H₇O* → C₄H₆O + H*, +2.2 eV), which may only thin it, as it's crowded. What that leaves can differ from the calculated gap. On Pt(111) H₂ removes a better-held molecule of the layer in very roughly 10^1 s (C₄H₇O* + H₂ → butanal + H*, +0.7 eV), which may only thin it, as it's crowded. What that leaves can differ from the calculated gap. On HfO₂ the inhibitor might stay by a reaction that was only partly calculated.", "without the inhibitor": "By r²SCAN+rVV10, on Pt(111) the precursor is taken up by reacting (MoO₂Cl₂ → MoO₂Cl* + Cl*), at about 10^1 s⁻¹, or at about 10^4 s⁻¹ if that product, which can fall back, is used up at once. On Pt(111) part of that reaction's way has no calculated top, so the rate may be too high. On Pt(111) that reaction may have an easier way than the one that is given, so the rate may be too low. On HfO₂ the precursor is taken up by reacting (O–H* + MoO₂Cl₂ → O–MoO₂Cl* + HCl), at very roughly 10^4 s⁻¹. On HfO₂ the top is approximate, so the rate is rough. Its calculated uptake is left undecided between the two by all 3 methods. It's over 1 s⁻¹ on both by r²SCAN+rVV10."}}}